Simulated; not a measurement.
{"formula": "C32H32CuN2O10", "space_group": "P-1", "property": "Bader charges", "method": {"name": "r²SCAN+rVV10, with Bader's analysis of the density", "program": "our DFT code", "known_error": "In our tests on over 100 crystals, our DFT code's and VASP's mean charges of an element differed by 0.01 e in the median, and by about 0.3 e at most, in perchlorates, where our DFT code's match a calculation with all the electrons."}, "notes": ["Sites are numbered by element in the order of the structure's list, and are given only where an element's atoms differ by 0.05 e or more.", "A Bader charge is not an oxidation state: in a salt it's usually smaller, and in an alloy it also counts how the atoms share the space.", "Our own script averages the atoms' charges, and gives any maximum of the density on a bond between two like atoms of a non-metal or metalloid to those atoms.", "The remaining notes are on the crystal's structure and ground state.", "r²SCAN binds monovalent Cu in oxides too weakly against divalent Cu and the metal, by about 0.1 eV for each Cu atom in our test against measurement. So it makes Cu₂O unstable against CuO and Cu, though the real one is stable.", "Without a U, the gap in r²SCAN+rVV10 of a compound with moments on an open d shell can be several times too narrow.", "r²SCAN+rVV10 can choose the wrong magnetic order, or give one to a crystal that really has none."], "caution": "The crystal's structure or ground state is in some doubt; see the notes after the results.", "values": {"mean_charges_e": {"N": -1.31, "H": 0.18, "Cu": 1.16, "C": 0.26, "O": -1.26}, "charges_of_unlike_sites_e": {"H1": 0.07, "H2": 0.13, "H3": 0.08, "H4": 0.04, "H5": 0.03, "H6": 0.07, "H7": 0.06, "H8": 0.03, "H9": 0.1, "H10": 0.06, "H11": 0.66, "H12": 0.63, "H13": 0.13, "H14": 0.05, "H15": 0.65, "H16": 0.1, "C1": -0.01, "C2": -0.03, "C3": 1.68, "C4": 0.52, "C5": -0.02, "C6": 1.65, "C7": -0.05, "C8": -0.03, "C9": 0.03, "C10": -0.04, "C11": -0.03, "C12": -0.03, "C13": 0.52, "C14": 0.0, "C15": -0.03, "C16": 0.0, "O1": -1.27, "O2": -1.22, "O3": -1.28, "O4": -1.25, "O5": -1.27}, "mean_basin_volumes_Å3": {"N": 13.3, "H": 5.4, "Cu": 11.3, "C": 9.5, "O": 17.5}}, "structure": {"cell": {"a": 5.739, "b": 10.925, "c": 11.958, "alpha": 78.21, "beta": 77.85, "gamma": 78.41}, "sites": [["N", "2i", 0.1535, 0.1519, 0.9855], ["H", "2i", 0.0639, 0.0538, 0.3522], ["H", "2i", 0.0847, 0.7398, 0.118], ["H", "2i", 0.0589, 0.4612, 0.8747], ["H", "2i", 0.174, 0.0318, 0.592], ["H", "2i", 0.2093, 0.845, 0.4652], ["H", "2i", 0.2553, 0.2283, 0.5375], ["H", "2i", 0.3238, 0.4574, 0.2552], ["H", "2i", 0.3557, 0.8596, 0.3197], ["H", "2i", 0.3754, 0.4266, 0.5514], ["H", "2i", 0.3336, 0.5724, 0.9146], ["H", "2i", 0.3845, 0.7033, 0.635], ["H", "2i", 0.3321, 0.2322, 0.3229], ["H", "2i", 0.4079, 0.0595, 0.0875], ["H", "2i", 0.4466, 0.658, 0.2686], ["H", "2i", 0.4194, 0.8604, 0.7062], ["H", "2i", 0.4185, 0.7534, 0.917], ["Cu", "1a", 0, 0, 0], ["C", "2i", 0.0032, 0.0316, 0.6532], ["C", "2i", 0.0335, 0.4978, 0.6496], ["C", "2i", 0.0566, 0.0125, 0.7747], ["C", "2i", 0.0597, 0.2626, 0.9266], ["C", "2i", 0.1055, 0.7294, 0.3665], ["C", "2i", 0.1039, 0.6173, 0.661], ["C", "2i", 0.1269, 0.2959, 0.5842], ["C", "2i", 0.143, 0.3739, 0.9219], ["C", "2i", 0.1817, 0.8503, 0.3762], ["C", "2i", 0.1984, 0.5269, 0.3005], ["C", "2i", 0.1961, 0.408, 0.5918], ["C", "2i", 0.2664, 0.6391, 0.3083], ["C", "2i", 0.3374, 0.1499, 0.0399], ["C", "2i", 0.3336, 0.3735, 0.9781], ["C", "2i", 0.417, 0.492, 0.9712], ["C", "2i", 0.4323, 0.2569, 0.0377], ["O", "2i", 0.0359, 0.2993, 0.2917], ["O", "2i", 0.1044, 0.9358, 0.1499], ["O", "2i", 0.2482, 0.9453, 0.8005], ["O", "2i", 0.3323, 0.6247, 0.6189], ["O", "2i", 0.485, 0.1949, 0.3495]], "relaxed_in": "r²SCAN+rVV10", "starting_structure": "a measured one from the Crystallography Open Database"}, "ground_state": {"method": "r²SCAN+rVV10", "program": "our DFT code", "energy_above_hull_meV_per_atom": 163, "magnetic_order": "ferromagnetic", "kind_of_order_is_decided_in_this_method": false}, "notes_on_the_results": {"notes": ["The basins leave out 2% of the cell, where the density is under 0.001 electrons per bohr³.", "The remaining notes are on the crystal's structure and ground state.", "Its volume ends 6% smaller than in the measured structure from which it began. The calculation leaves out thermal and zero-point expansion.", "The magnetic order is undecided, since the lowest states are too close to rank with confidence."]}, "run_times": {"this_property": ["Our DFT code, r²SCAN+rVV10 single point with Bader charges (77 atoms, 64 k-points, spin-polarised): 2.6 min on 16 vCPUs (AMD EPYC)."]}}